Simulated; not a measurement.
{"formula": "BaCa2Si3O9", "space_group": "P-1", "property": "point defect", "of": {"defect": "interstitial O"}, "method": {"name": "r²SCAN supercell at one k-point, searched from several starting structures in PBEsol, corrected for its size, and set against HSE06's band edges", "program": "VASP 6.6.1, with our DFT code for the band edges and the permittivity, and pydefect 0.10.1 for the correction"}, "notes": ["Charges from +2 to −2 were calculated, in a supercell of 90 atoms whose images lie 10.5 Å apart. There, at one mean-value k-point, away from Γ, VASP relaxed 16 defect structures with PBEsol, and then, with r²SCAN, the best at each charge that the defect held. A relaxation stops, often at its first step in the second functional, once it is predicted to gain under 4 meV more in the first or 8 meV in the second, and that gain is counted. One that runs out of steps may have up to 50 meV left. The size correction (after Kumagai and Oba) uses a static permittivity of 8.8 to 12.1 by axis.", "Each charge's spin was chosen at a k-point that splits degenerate levels, and in PBEsol unless another came close there, so a higher one may be the true one. Only its likeliest places were calculated, so a lower one may have been missed. Only the nearest neighbours are listed, so longer bonds may be left out.", "The remaining notes are on the crystal's structure and ground state.", "The gap in r²SCAN is typically 20 to 30% too narrow, by our tests."], "caution": "Some of these results are doubtful; see the notes after them.", "values": {"stable_charges": null, "transition_levels": null, "formation_energy_with_fermi_level_at_valence_band_top_eV": null, "formation_energy_with_fermi_level_in_mid_gap_eV": null}, "structure": {"cell": {"a": 6.693, "b": 6.759, "c": 9.622, "alpha": 88.28, "beta": 69.79, "gamma": 77.73}, "sites": [["Ba", "2i", 0.1691, 0.4515, 0.1514], ["Ca", "2i", 0.2261, 0.9379, 0.8277], ["Ca", "2i", 0.2749, 0.2208, 0.4891], ["Si", "2i", 0.2306, 0.7351, 0.4809], ["Si", "2i", 0.2917, 0.9413, 0.1951], ["Si", "2i", 0.3766, 0.4036, 0.7764], ["O", "2i", 0.0385, 0.6407, 0.5866], ["O", "2i", 0.138, 0.8618, 0.3548], ["O", "2i", 0.1534, 0.0087, 0.0892], ["O", "2i", 0.2275, 0.601, 0.8755], ["O", "2i", 0.2337, 0.2669, 0.7366], ["O", "2i", 0.337, 0.8729, 0.5557], ["O", "2i", 0.4001, 0.1134, 0.2328], ["O", "2i", 0.4252, 0.5454, 0.3722], ["O", "2i", 0.4826, 0.7298, 0.1242]], "relaxed_in": "r²SCAN", "starting_structure": "a measured one from the Crystallography Open Database"}, "ground_state": {"method": "r²SCAN", "program": "our DFT code", "energy_above_hull_meV_per_atom": 0, "magnetic_order": "none"}, "notes_on_the_results": {"notes": ["The band edges are HSE06's, by our DFT code, 6.5 eV apart. Aligned by the mean electrostatic potential, HSE06's valence-band top lies 0.81 eV below r²SCAN's, and its conduction-band bottom 0.24 eV above r²SCAN's, whose gap is 5.47 eV with the supercell's settings. Unless it is said below, a deep level stays put while those edges move, so its depth changes by that edge's shift.", "The defect's levels aren't settled, since at a charge of +2 a run didn't finish or didn't settle.", "The study goes on without counting those runs of the defect, so none of the numbers below is settled. That leaves no calculated state at a charge of +2, though one there may be stable. It may lie far lower, so any formation energy below may be far too high, and any charge beyond those that were calculated is a guess. As the Fermi level rises through the gap, the defect's charge goes from 0 to −1, then −2. (0/−1) lies 2.77 eV above the valence-band top and 3.74 eV below the conduction-band bottom. (−1/−2) lies 3.22 eV above the valence-band top and 3.29 eV below the conduction-band bottom.", "At a charge of −2, it has 1 Si at 1.72 Å, 1 Ca at 2.31 Å and 1 Ba at 2.43 Å. At a charge of −1, with one unpaired electron and 92% of the atoms' spin on two O, it has 1 Si at 1.81 Å, 1 O at 2.04 Å, 1 Ca at 2.30 Å and 2 Ba at 2.61 to 2.71 Å. At a charge of 0, it has 1 O at 1.50 Å.", "Formation energy, not settled: 2.28 eV with the Fermi level in mid-gap (2.80 eV at the valence-band top and −4.23 eV at the conduction-band bottom), under the conditions of growth that favour the defect most, with a chemical potential, counted from the element at 0 K, of −1.10 eV for O, in equilibrium with O₂ gas at 1000 K and 1 bar. Under the conditions that favour it least, it costs 3.68 eV more. Where the energy is below zero, the defect would form until it had moved the Fermi level.", "At a charge of −1 the defect can capture an electron from the conduction-band bottom, which frees 3.29 eV. Its luminescence isn't settled, since its levels aren't, so these numbers are only for information. The atoms then move, by 3.7 amu^½ Å in mass-weighted distance, and give 1.99 eV to phonons, so the emission peaks at 1.31 eV. Of that relaxation, 0.45 eV is the correction for the cell's size, mostly for the ions' polarisation beyond it. The motion and its forces are only those within the cell. By the forces that set off that motion, the phonons' mean energy is 77 meV, and so the Huang–Rhys factor is 26. That makes the band 0.92 eV wide at half its height in the cold, and 0.97 eV at 300 K. The two states' parabolas cross 0.21 eV up, which is the classical barrier to capture without light. Any error in HSE06's gap passes into these energies.", "At a charge of +2 at least one starting structure didn't settle, or rearranged the whole cell, and is left out."], "on_the_method": {"known_error": "This sort of defect wasn't checked systematically, but donors' levels deeper than 0.1 eV were 0.4 eV from measured ones on average, and anion vacancies' 0.6 eV; formation energies were 0.5 eV off for Schottky and Frenkel pairs, nearly all in halides, and a like calculation of neutral oxygen vacancies was 0.8 eV off."}}, "run_times": {"this_property": ["Our DFT code, r²SCAN single point (30 atoms, 24 k-points): 13 s on 4 vCPUs (AMD EPYC).", "Our DFT code, HSE06 single point with band energies (30 atoms, 18 k-points, bands at 3 k-points): 3.0 min on 16 vCPUs (AMD EPYC).", "Our DFT code, r²SCAN single point with band energies (30 atoms, 60 k-points, bands at 4 k-points): 13 s on 16 vCPUs (AMD EPYC).", "Our DFT code, r²SCAN DFPT Γ-point phonons, permittivity and Born charges with their ground state (30 atoms, 24 k-points, further k-points of its own for the field's response): 80 s on 16 vCPUs (AMD EPYC).", "pydefect, finite-size charge corrections, 13 runs: 2 to 3 s each on 4 vCPUs, summing to 29 s.", "Its runs, timed or not, include those on the perfect crystal, and any on an element, but not those behind its hull of competing phases."]}}